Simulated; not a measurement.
{"formula": "C9H11Br2NO2", "space_group": "P-1", "property": "refractive index and optical absorption", "method": {"name": "r²SCAN+rVV10 by independent particles, moved to HSE06's gap, without excitons, local fields, phonons or spin–orbit coupling", "program": "dft", "known_error": "In our tests on three crystals of molecules or rare-gas atoms the refractive index was 6 to 9% too high, partly because their relaxed cells are denser than the measured ones."}, "notes": ["Local fields, which are strong in a molecule or a molecular ion, would lower the index most along its bonds, and can halve the birefringence, though they hardly changed a carbonate's.", "The onsets rest on HSE06's gap, which is too narrow in such crystals, and leave out excitons, which lower a real edge and so take back much of that error, or reverse it. In our two tests, that gap lay 0.3 and 0.4 eV above the measured edge of absorption.", "Coordinates of k are in the reciprocal axes of the conventional cell.", "The remaining notes are on the crystal's structure and ground state.", "In a crystal of molecules, the gap in r²SCAN+rVV10 was typically 35 to 45% narrower than by G₀W₀ in our tests."], "structure": {"cell": {"a": 6.419, "b": 8.151, "c": 10.263, "alpha": 100.39, "beta": 96.89, "gamma": 112.48}, "sites": [["C", "2i", -0.0025, 0.2586, 0.2666], ["C", "2i", 0.0373, 0.1708, 0.6833], ["C", "2i", 0.0642, 0.0986, 0.2151], ["C", "2i", 0.1405, 0.0209, 0.3338], ["C", "2i", 0.1794, 0.2245, 0.8266], ["C", "2i", 0.2331, 0.8344, 0.6974], ["C", "2i", 0.3509, 0.0067, 0.8144], ["C", "2i", 0.4376, 0.3276, 0.8427], ["C", "2i", 0.5118, 0.1796, 0.7791], ["H", "2i", 0.0437, 0.7382, 0.338], ["H", "2i", 0.1092, 0.2946, 0.8975], ["H", "2i", 0.1441, 0.1651, 0.6081], ["H", "2i", 0.1851, 0.0987, 0.0452], ["H", "2i", 0.2064, 0.8708, 0.6009], ["H", "2i", 0.3303, 0.7506, 0.6874], ["H", "2i", 0.3082, 0.7867, 0.1796], ["H", "2i", 0.4397, 0.9762, 0.8978], ["H", "2i", 0.4834, 0.4439, 0.7967], ["H", "2i", 0.4912, 0.1609, 0.6695], ["H", "2i", 0.5165, 0.3789, 0.9506], ["O", "2i", 0.2424, 0.1358, 0.1454], ["O", "2i", 0.316, 0.1011, 0.4185], ["N", "2i", 0.1566, 0.0485, 0.861], ["Br", "2i", 0.0538, 0.6336, 0.887], ["Br", "2i", 0.2303, 0.4552, 0.4102]], "relaxed_in": "r²SCAN+rVV10", "starting_structure": "a measured one from the Crystallography Open Database"}, "values": {"refractive_index_at_long_wavelengths": 1.74, "electronic_permittivity": 3.03, "refractive_index_at_589_nm": 1.76, "refractive_index_at_589_nm_by_polarisation": {"at 30° from a": 1.67, "at 37° from b": 1.77, "at 34° from c": 1.84}, "birefringence_at_long_wavelengths": 0.154, "birefringence_at_589_nm": 0.17, "abbe_number": 43, "onset_of_direct_absorption_at_1_per_μm_eV": 4.17, "onset_above_band_gap_eV": 0.09, "onset_of_direct_absorption_at_10_per_μm_eV": 5.87, "direct_absorption_at_589_nm_per_μm": 0, "efficiency_of_an_ideal_solar_cell_0.5_μm_thick_by_direct_absorption_percent": 0.0}, "ground_state": {"method": "r²SCAN+rVV10", "program": "dft", "energy_above_hull_meV_per_atom": 268, "magnetic_order": "none"}, "notes_on_the_results": {"notes": ["Every transition is moved up by 1.19 eV, which makes the least direct gap 4.08 eV, as in HSE06. That is also its band gap.", "The transition across r²SCAN+rVV10's least direct gap, at the zone-boundary point k = (−0.5, 0.5, 0.5), is forbidden or nearly so: its Kane energy 2|p|²/m is under 0.01 eV. No transition at that point up to 3.0 eV higher has a mean Kane energy of 1 eV.", "Some polarisation reaches 1 per μm at 4.14 eV, and at 4.99 eV all of them do, a spread of 0.86 eV. The first polarisation lies at 37° from c and the last at 44° from b, 81° apart. In between, the strongest absorption falls back to 0.47 per μm, at 4.42 eV.", "Up to 11 eV, the mean ε₂, smoothed by 0.1 eV, has peaks of 0.34 at 4.6 eV, 0.91 at 6.2 eV and 2.5 at 9.1 eV."]}, "run_times": {"this_property": ["HSE06 single point with band energies (50 atoms, 24 k-points, bands at 6 k-points): 25 s on 32 vCPUs (AMD EPYC).", "r²SCAN+rVV10 single point with independent-particle optics (50 atoms, 48 k-points, 24-point k-mesh for the optics, 196 bands, k·p interpolation between the k-points): 35 s on 16 vCPUs (AMD EPYC).", "r²SCAN+rVV10 single point with independent-particle optics (50 atoms, 48 k-points, 1 k-point for the optics, 70 empty bands): 30 s on 16 vCPUs (AMD EPYC).", "Together these used 31 vCPU-minutes."]}}